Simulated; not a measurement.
{"formula": "LaZn3As3", "space_group": "Pnma", "property": "point defect", "of": {"defect": "La vacancy"}, "method": {"name": "r²SCAN supercell at one k-point, searched from several starting structures in PBEsol, corrected for its size, and set against HSE06's band edges", "program": "VASP 6.6.1, with our DFT code for the band edges and the permittivity, and pydefect 0.10.1 for the correction"}, "notes": ["Charges from +1 to −3 were calculated, in a supercell of 84 atoms whose images lie 11.6 Å apart. There, at one mean-value k-point, away from Γ, VASP relaxed 28 defect structures with PBEsol, and then, with r²SCAN, the best at each charge that the defect held. A relaxation stops, often at its first step in the second functional, once it is predicted to gain under 4 meV more in the first or 8 meV in the second, and that gain is counted. One that runs out of steps may have up to 50 meV left. The size correction (after Kumagai and Oba) uses a static permittivity of 23 to 32 by axis, from our DFT code's perturbation theory with r²SCAN. That functional gives this crystal a direct gap of only 0.50 eV, so the permittivity is a rough one, from a coarse k-mesh that avoids the points of high symmetry.", "At a charge of −1 or above, the vacancy's holes can bond the anions around it in many ways. So further starting structures brought those anions together, or moved one towards the empty site. The most promising new structures, if any, were also relaxed in r²SCAN, and count where it finds them clearly lower. A still lower one isn't ruled out. Much of the conduction-band bottom lies on La, whose 4f levels r²SCAN misplaces, so the defect's levels are less sure than usual."], "caution": "Some of these results are doubtful; see the notes after them.", "values": {"host_band_gap_eV": 0.44, "stable_charges": [0, -1, -2, -3], "transition_levels": [{"charges": "0/-1", "above_valence_band_eV": 0.01, "below_conduction_band_eV": 0.44, "kind": "shallow acceptor"}, {"charges": "-1/-2", "above_valence_band_eV": 0.03, "below_conduction_band_eV": 0.42, "kind": "shallow acceptor"}, {"charges": "-2/-3", "above_valence_band_eV": 0.06, "below_conduction_band_eV": 0.38, "kind": "shallow acceptor"}], "formation_energy_with_fermi_level_at_valence_band_top_eV": {"0": 1.64, "-1": 1.65, "-2": 1.67, "-3": 1.73}, "formation_energy_with_fermi_level_in_mid_gap_eV": 1.07, "growth_for_these_energies": {"favours_the_defect": "most", "chemical_potentials_from_elements_at_0_K_eV": {"La": -3.71}, "in_equilibrium_with": ["solid Zn₃As₂ from the Materials Project", "solid ZnAs₂ from the Materials Project"]}, "opposite_growth": {"chemical_potentials_from_elements_at_0_K_eV": {"La": -3.05}, "in_equilibrium_with": ["solid LaAs from the Materials Project", "solid LaZn₁₃ from the Materials Project"], "adds_to_formation_energy_eV": 0.66}}, "structure": {"cell": {"a": 12.613, "b": 4.1, "c": 11.563}, "sites": [["La", "4c", 0.1622, 0.25, 0.0602], ["Zn", "4c", 0.0511, 0.25, 0.7655], ["Zn", "4c", 0.2211, 0.25, 0.3485], ["Zn", "4c", 0.4339, 0.25, 0.9643], ["As", "4c", 0.138, 0.25, 0.5664], ["As", "4c", 0.3543, 0.25, 0.7634], ["As", "4c", 0.4139, 0.25, 0.382]], "relaxed_in": "r²SCAN", "starting_structure": "a measured one from the Crystallography Open Database"}, "ground_state": {"method": "r²SCAN", "program": "our DFT code", "energy_above_hull_meV_per_atom": 0, "magnetic_order": "none"}, "notes_on_the_results": {"notes": ["Aligned by the mean electrostatic potential, HSE06's valence-band top lies 0.08 eV below r²SCAN's, and its conduction-band bottom 0.02 eV above r²SCAN's, whose gap is 0.35 eV with the supercell's settings. Unless it is said below, a deep level stays put while those edges move, so its depth changes by that edge's shift.", "The level (0/−1) is shallow: no deeper state of its hole was found by a search that began in PBEsol, and a hydrogen-like model with a calculated band mass of 0.4 free-electron masses binds it by under 0.01 eV. The level (−1/−2) is shallow: no deeper state of its hole was found by a search that began in PBEsol, and a hydrogen-like model with a calculated band mass of 0.4 free-electron masses binds it by roughly 0.027 eV. The level (−2/−3) is shallow: no deeper state of its hole was found by a search that began in PBEsol, and a hydrogen-like model with a calculated band mass of 0.4 free-electron masses binds it by roughly 0.061 eV.", "At a charge of −3, its 7 nearest As (at first 3.06 to 3.25 Å away) move about 0.05 Å outwards, and its 5 nearest Zn (at first 3.42 to 3.69 Å away) move by up to 0.3 Å inwards.", "With the Fermi level at the valence-band top, the formation energy is 2.76 eV at a charge of +1. By these runs that charge is never stable, and in a larger cell the defect may not keep it.", "Another form of this crystal is 3 meV per atom lower, so this one may be unstable to a distortion that this supercell can't hold.", "The remaining notes are on the crystal's structure and ground state.", "In r²SCAN, a gap as narrow as this crystal's is often half the real one, or less."], "on_the_method": {"known_error": "This sort of defect wasn't checked systematically, but donors' levels deeper than 0.1 eV were 0.4 eV from measured ones on average, and anion vacancies' 0.6 eV; formation energies were 0.5 eV off for Schottky and Frenkel pairs, nearly all in halides, and a like calculation of neutral oxygen vacancies was 0.8 eV off."}}, "run_times": {"this_property": ["Our DFT code, r²SCAN single point (28 atoms, 20 k-points): 16 s on 4 vCPUs (Intel Xeon 6975P-C).", "Our DFT code, HSE06 single point with band energies (28 atoms, 24 k-points, bands at 1 k-point): 7.1 min on 32 vCPUs (Intel Xeon).", "Our DFT code, r²SCAN single point with band energies (28 atoms, 32 k-points, bands at 4 k-points): 42 s on 4 vCPUs (Intel Xeon).", "Our DFT code, r²SCAN DFPT permittivity and Born charges with their ground state (28 atoms, 12 k-points): 12 min on 16 vCPUs (Intel Xeon).", "Our DFT code, r²SCAN DFPT Γ-point phonons with their ground state (28 atoms, 12 k-points): 39 min on 16 vCPUs (Intel Xeon).", "pydefect, finite-size charge corrections, 29 runs: 2 to 4 s each on 4 vCPUs, summing to 77 s.", "Its runs, timed or not, include those on the perfect crystal, and any on an element, but not those behind its hull of competing phases."]}}